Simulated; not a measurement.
{"formula": "Cs3Ce2SnS6", "space_group": "C2/m", "property": "magnetic ground state among collinear orders", "method": {"name": "r²SCAN+rVV10", "program": "dft", "known_error": "On compounds of Ce, Yb and the actinides in our tests, it told rightly whether a magnet has a net moment or is an antiferromagnet in 29 of 41, and gave moments to 30 of 43 that have no magnetic order. Its competing phases and elements may have used any of our builds. Put on one zero, their energies agreed within 0.13 meV per atom in nine of ten, but about one magnetic run in fifty ended in another state."}, "notes": ["The moments are spins alone, and a site's is that within a sphere whose radius is about 0.4 of its atom's shortest bond.", "The values with spin–orbit coupling rest on a further run, with no atom moved and the spins started along c. All the others leave it out.", "r²SCAN leaves the 4f electron of trivalent Ce at the Fermi level, which can make an insulator a metal. A partly filled 4f shell has several states in r²SCAN, and a calculation can end in one that is up to 0.1 eV per atom above the lowest.", "r²SCAN+rVV10 can give a metal moments that are too large, or that the real one lacks, and can choose the wrong order.", "The moment on Ce is the spin alone, without the orbital moment, which opposes the spin and is usually larger."], "caution": "Some of these results are doubtful; see the notes after them.", "structure": {"cell": {"a": 7.308, "b": 12.643, "c": 8.303, "beta": 106.94}, "sites": [["Cs", "2a", 0, 0, 0], ["Cs", "4g", 0, 0.3403, 0], ["Ce", "4h", 0, 0.1672, 0.5], ["Sn", "2d", 0, 0.5, 0.5], ["S", "4i", 0.2143, 0, 0.683], ["S", "8j", 0.2358, 0.3264, 0.6867]], "relaxed_in": "r²SCAN+rVV10", "starting_structure": "a calculated one from the Alexandria database"}, "values": {"magnetic_order": "antiferromagnetic", "kind_of_order_is_decided_in_this_method": false, "net_moment_μB_per_formula_unit": 0.0, "site_moments_μB": {"Ce": [0.56, -0.56]}, "with_spin_orbit": {"sizes_of_spin_moments_μB": {"Ce": 0.55}}, "without_it_on_the_same_k_points": {"sizes_of_spin_moments_μB": {"Ce": 0.56}}, "list_of_orders": [{"order": "the ground state's order (spins opposed in half of the Ce–Ce pairs at 4.21 Å, none at 4.23 Å and none at 8.29 Å)", "energy_meV_per_magnetic_atom": -54}, {"order": "spins opposed in half of the Ce–Ce pairs at 4.21 Å, all at 4.23 Å and none at 8.29 Å", "energy_meV_per_magnetic_atom": -53}, {"order": "spins opposed in half of the Ce–Ce pairs at 4.21 Å, none at 4.23 Å and all at 8.29 Å", "energy_meV_per_magnetic_atom": -52}, {"order": "spins opposed in all of the Ce–Ce pairs at 4.21 Å, all at 4.23 Å and all at 8.29 Å", "energy_meV_per_magnetic_atom": -52}, {"order": "parallel spins", "energy_meV_per_magnetic_atom": 0}]}, "ground_state": {"method": "r²SCAN+rVV10", "program": "dft", "energy_above_hull_meV_per_atom": 41}, "notes_on_the_results": {"notes": ["By their coarse meshes of k-points, the list's energies can be several meV off.", "The magnetic order is undecided, since the states that were compared may fill their orbitals differently. The values are for the one that ends lowest. Spins are opposed in 1/3 of the Ce–Ce pairs at 4.22 Å. The spins form (110) layers 2.0 to 4.1 Å apart, two up and two down.", "This is the lowest state found from 13 collinear starts. The list's distances and energies, per Ce, are from rougher runs with fewer k-points, on the structure relaxed from parallel spins. With the two compared states relaxed and with the full k-points, this state lies 54 meV per Ce below parallel spins. The list leaves out further states, from −51 up.", "In our runs on such 4f spins, the parallel order and the best opposed one mostly lie within a few meV, so a difference this large probably comes from another filling of the 4f orbitals. So the order is in doubt.", "The ground state's Fermi level lies less than 0.1 eV above a gap of about 0.3 eV, with 2 electrons between them for every 24 atoms, and less than 0.1 eV below a gap of about 0.6 eV, with 2 holes between them for every 24 atoms."]}}